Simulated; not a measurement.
{"formula": "Ca4Ni", "space_group": "Ibam", "property": "relaxed structure and formation energy", "method": {"name": "r²SCAN", "program": "dft", "known_error": "On magnetic metals in our tests, it missed measured formation enthalpies by 0.08 eV per atom and volumes by 2% on average. Its competing phases and elements may have used any of our builds. Put on one zero, their energies agreed within 0.13 meV per atom in nine of ten, but about one magnetic run in fifty ended in another state."}, "notes": ["A learned potential took the relaxation's first steps, and DFT finished it. No distortion of lower symmetry was looked for, except any that an order of spins or orbitals brings, so the crystal may be unstable against one.", "The hull is built from a list of measured and predicted phases of these elements, in the same method. Most of those were relaxed by a learned potential and then loosely by DFT, which in a few left the potential's cell as it was.", "In our tests the cohesive energies of 22 transition metals missed by 0.4 eV per atom on average, and a compound carries its elements' errors in proportion.", "The states at the Fermi level are averaged over about 0.1 eV.", "A label such as Ca1 counts that element's sites, in the structure's order.", "The formation energy is relative to fcc Ca and ferromagnetic fcc Ni."], "caution": "Some of these results are doubtful; see the notes after them.", "values": {"formation_energy_eV_per_atom": 0.018, "energy_above_hull_meV_per_atom": 69, "cohesive_energy_eV_per_atom": 2.58, "band_gap_eV": 0.0, "states_at_fermi_level_per_eV_per_atom": 0.74, "unenhanced_sommerfeld_coefficient_mJ_per_K2_per_mol_of_atoms": 1.75, "density_g_per_cm3": 2.16, "volume_Å3_per_atom": 33.74, "magnetic_order": "ferrimagnetic", "kind_of_order_is_decided_in_this_method": false, "net_moment_μB_per_formula_unit": 0.05, "dimensions_of_bonding": 3, "is_polar": false, "nearest_neighbours_Å": {"Ca–Ni": 2.92}, "neighbours": {"Ca1": "2 Ni at 3.09 Å (63° apart) and 7 Ca at 3.54 to 3.87 Å", "Ca2": "2 Ni at 2.92 Å (67° apart) and 8 Ca at 3.54 to 3.85 Å", "Ni": "8 Ca (4 at 2.92 and 4 at 3.09 Å) and 2 Ni at 3.21 Å"}, "lowest_mixture_of_other_formulas": [{"formula": "Ca3Ni2", "space_group": "C2/m", "share_of_atoms": 0.5, "formation_energy_eV_per_atom": -0.102, "structure_is_from": "our own calculations"}, {"formula": "Ca", "share_of_atoms": 0.5}], "energy_above_that_mixture_meV_per_atom": 69}, "structure": {"cell": {"a": 7.225, "b": 14.537, "c": 6.425}, "sites": [["Ca", "8j", 0.1495, 0.1653, 0], ["Ca", "8j", 0.1965, 0.427, 0], ["Ni", "4a", 0, 0, 0.25]], "relaxed_in": "r²SCAN", "before_relaxation": {"source": "a calculated one from the Alexandria database", "space_group": "Ibam", "cell": {"a": 7.233, "b": 14.462, "c": 6.423}, "sites": [["Ca", "8j", 0.1482, 0.165, 0], ["Ca", "8j", 0.1946, 0.4266, 0], ["Ni", "4a", 0, 0, 0.25]]}}, "notes_on_the_results": {"notes": ["Another structure of this formula, one from Alexandria in space group Pm-3m, lies 21 meV per atom below the crystal. That structure has a formation energy of −0.003 eV per atom and 34.7 Å³ per atom, and is listed with 5 atoms in its primitive cell. On its own mesh of k-points, that structure's gap is zero in r²SCAN.", "The magnetic order is undecided, since the lowest states are too close to rank with confidence. DFT often gives a metal weak moments that the real one lacks, so this one's may not be real."]}, "run_times": {"relaxation_and_ground_state": ["The learned potential PET-OMat, first guess at the structure, which DFT may not use (10 atoms): 6 s on 4 vCPUs (Intel Xeon).", "r²SCAN single point, 5 runs (10 atoms): from 9 s (96 k-points, light settings) to 44 s (96 k-points, spin-polarised, light settings) on 4 vCPUs (AMD EPYC), summing to 2.1 min.", "r²SCAN single point, 8 runs (spin-polarised): from 13 s (20 atoms, 48 k-points, light settings) to 68 s (20 atoms, 64 k-points, light settings) on 16 vCPUs (AMD EPYC), summing to 4.4 min.", "r²SCAN relaxation (10 atoms, 120 k-points, spin-polarised, 5 steps): 16 s on 16 vCPUs (AMD EPYC).", "r²SCAN single point with band energies (10 atoms, 256 k-points, bands at 115 k-points, spin-polarised): 50 s on 16 vCPUs (AMD EPYC).", "Together these used 97 vCPU-minutes."]}}